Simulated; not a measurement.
{"formula": "Ag6SbF12", "space_group": "R-3", "property": "relaxed structure and formation energy", "method": {"name": "r²SCAN", "program": "dft", "known_error": "On oxides and halides in our tests, it missed measured formation enthalpies by 0.07 eV per atom and volumes by 1% on average. Its competing phases and elements may have used one too. Put on one zero, their energies agreed within 0.13 meV per atom in nine of ten, but about one magnetic run in fifty ended in another state."}, "notes": ["A learned potential took the relaxation's first steps, and DFT finished it. No distortion of lower symmetry was looked for, except any that an order of spins or orbitals brings, so the crystal may be unstable against one.", "The values with spin–orbit coupling rest on a further run, with no atom moved and the spins started along c. All the others leave it out.", "The hull is built from a list of measured and predicted phases of these elements, in the same method. Most of those were relaxed by a learned potential and then loosely by DFT, which in a few left the potential's cell as it was.", "In our tests the cohesive energies of 22 transition metals missed by 0.4 eV per atom on average, and a compound carries its elements' errors in proportion.", "The states at the Fermi level are averaged over about 0.1 eV.", "A label such as F1 counts that element's sites, in the structure's order.", "The formation energy is relative to fcc Ag, rhombohedral Sb and F₂ molecules.", "Our list of phases has no other structure of this formula, so none was compared.", "Without a U, r²SCAN can turn an insulating oxide or halide with moments into a metal.", "r²SCAN can give a metal moments that are too large, or that the real one lacks, and can choose the wrong order."], "caution": "Some of these results are doubtful; see the notes after them.", "structure": {"cell": {"a": 10.209, "c": 9.985}, "sites": [["Ag", "18f", 0.0311, 0.2402, 0.6384], ["Sb", "3a", 0, 0, 0], ["F", "18f", 0.0158, 0.2316, 0.3947], ["F", "18f", 0.0622, 0.1738, 0.8905]], "relaxed_in": "r²SCAN", "before_relaxation": {"source": "a calculated one from the Alexandria database", "space_group": "R-3", "cell": {"a": 10.438, "c": 10.227}, "sites": [["Ag", "18f", 0.0292, 0.2396, 0.6384], ["Sb", "3a", 0, 0, 0], ["F", "18f", 0.0134, 0.2297, 0.3936], ["F", "18f", 0.0537, 0.1706, 0.8913]]}}, "values": {"formation_energy_eV_per_atom": -1.604, "energy_above_hull_meV_per_atom": 34, "cohesive_energy_eV_per_atom": 3.2, "band_gap_eV": 0.0, "states_at_fermi_level_per_eV_per_atom": 0.35, "unenhanced_sommerfeld_coefficient_mJ_per_K2_per_mol_of_atoms": 0.82, "density_g_per_cm3": 5.51, "volume_Å3_per_atom": 15.81, "magnetic_order": "ferromagnetic", "kind_of_order_is_decided_in_this_method": false, "net_moment_μB_per_formula_unit": 1.0, "formation_energy_with_spin_orbit_eV_per_atom": -1.6, "band_gap_with_spin_orbit_eV": 0.0, "states_at_fermi_level_with_spin_orbit_per_eV_per_atom": 0.36, "dimensions_of_bonding": 3, "is_polar": false, "nearest_neighbours_Å": {"Sb–F": 1.9, "Ag–F": 2.21}, "neighbours": {"Ag": "7 F at 2.21 to 2.92 Å", "Sb": "6 F at 1.90 Å [SbF₆ octahedron]", "F1": "4 Ag (1 at 2.21, 1 at 2.22 and 2 at 2.44 Å)", "F2": "1 Sb at 1.90 Å and 3 Ag (1 at 2.67, 1 at 2.87 and 1 at 2.92 Å)"}, "shortest_distances_of_other_pairs_Å": {"Ag–Ag": 3.58, "Ag–Sb": 3.89}, "lowest_mixture_of_other_formulas": [{"formula": "AgSbF6", "space_group": "Ia-3", "share_of_atoms": 0.421, "formation_energy_eV_per_atom": -2.225, "structure_is_from": "the Materials Project"}, {"formula": "Ag3F4", "space_group": "I-42d", "share_of_atoms": 0.368, "formation_energy_eV_per_atom": -1.241, "structure_is_by_analogy": true}, {"formula": "AgF", "space_group": "P6_3/mmc", "share_of_atoms": 0.21, "formation_energy_eV_per_atom": -1.159, "structure_is_from": "our own calculations"}], "energy_above_that_mixture_meV_per_atom": 34}, "notes_on_the_results": {"notes": ["Through its 7 F, Ag shares edges with 8 Ag and 1 Sb, and corners with 2 Ag and 1 Sb. Through its 6 F, Sb shares edges with 6 Ag, and corners with 6 Ag.", "The AgF in the mixture lies 20 meV per atom below a measured form, which is in space group Fm-3m (COD 9008598).", "The relaxed crystal is itself among the listed phases, one from Alexandria.", "The magnetic order is undecided, since a rougher run with opposed spins, which are slight within the atomic spheres, ended near or below parallel spins and wasn't followed up.", "Its Fermi level lies about 0.2 eV below a gap of about 0.9 eV, with 1 hole between them for every 19 atoms."]}, "run_times": {"relaxation_and_ground_state": ["The learned potential PET-MAD, first guess at the structure, which DFT may not use (19 atoms): 13 s on 4 vCPUs (Intel Xeon).", "r²SCAN single point, 2 runs (19 atoms): 13 s (100 k-points, light settings) and 19 s (54 k-points, spin-polarised) on 4 vCPUs (AMD EPYC).", "r²SCAN single point, 6 runs (spin-polarised, light settings): from 10 s to 38 s (both of those: 19 atoms, 100 k-points) on 16 vCPUs (AMD EPYC), summing to 1.8 min.", "r²SCAN relaxation, 3 runs (19 atoms): from 21 s (320 k-points, 5 steps) to 44 s (162 k-points, spin-polarised, 8 steps) on 16 vCPUs (AMD EPYC), summing to 93 s.", "r²SCAN single point with band energies, 2 runs (19 atoms, 320 k-points, spin-polarised): 26 s (bands at 3 k-points) and 38 s (bands at 138 k-points) on 16 vCPUs (AMD EPYC).", "r²SCAN single point with density of states (19 atoms, 81 k-points, 648-point k-mesh for the density of states, spin-polarised): 23 s on 16 vCPUs (AMD EPYC).", "r²SCAN+SOC single point with density of states (19 atoms, 81 k-points, 648-point k-mesh for the density of states): 4.9 min on 16 vCPUs (AMD EPYC).", "Together these used 2.6 vCPU-hours."]}}